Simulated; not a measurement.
{"formula": "Rb3Zn2F9", "space_group": "R-3c", "property": "electric field gradients and quadrupole couplings", "method": {"name": "r²SCAN", "program": "dft", "known_error": "In our tests on 74 crystals, none a known magnet or with a U, 83 quadrupole couplings lay typically 10% from the measured ones, but small ones can be far off, and in four salts with nearly degenerate d orbitals Fe's Mössbauer splittings were mostly 1.6 to 3 times too large."}, "notes": ["The gradients are for atoms at rest. Vzz is the tensor's principal value of largest size. A coupling is the size of eQVzz/h, for the isotope's tabulated quadrupole moment Q (Stone, IAEA, INDC(NDS)-0833, 2021). A site's number counts its element's sites in the structure's order.", "The gradients are those of the magnetic state, whose order, uneven filling of the orbitals or slight distortion can give a site a gradient or an asymmetry that the structure's symmetry forbids. Where it makes a site's atoms differ, the largest is given. An NQR line leaves out the hyperfine field of that order, which would split it.", "The remaining notes are on the crystal's structure and ground state.", "Without a U, r²SCAN can turn an insulating oxide or halide with moments into a metal.", "r²SCAN can give a metal moments that are too large, or that the real one lacks, and can choose the wrong order."], "caution": "Some of these results are doubtful; see the notes after them.", "values": {"sites": {"Rb": {"Vzz_1e21_V_per_m2": 1.3, "asymmetry": 0.35, "isotope": "87Rb", "quadrupole_coupling_size_MHz": 4.2, "highest_NQR_line_MHz": 2.14}, "Zn": {"Vzz_1e21_V_per_m2": -0.36, "asymmetry": 0.0, "Vzz_axis": "along c", "isotope": "67Zn", "quadrupole_coupling_size_MHz": 1.07, "highest_NQR_line_MHz": 0.322}, "F1": {"Vzz_1e21_V_per_m2": 9.98, "asymmetry": 0.9}, "F2": {"Vzz_1e21_V_per_m2": 16.3, "asymmetry": 0.08}}}, "structure": {"cell": {"a": 10.284, "c": 14.43}, "sites": [["Rb", "18e", 0.3416, 0, 0.25], ["Zn", "12c", 0, 0, 0.1525], ["F", "18e", 0.8576, 0, 0.25], ["F", "36f", 0.0012, 0.1627, 0.4078]], "relaxed_in": "r²SCAN", "starting_structure": "a calculated one from the Alexandria database"}, "ground_state": {"method": "r²SCAN", "program": "dft", "energy_above_hull_meV_per_atom": 42, "magnetic_order": "ferromagnetic"}, "notes_on_the_results": {"notes": ["At Rb, F1 and F2, a coarser mesh of k-points may change the gradient by up to a quarter, or by 0.04 × 10²¹ V/m² where it is small.", "Where the asymmetry is near 1, Vzz's sign and axis say little.", "The remaining notes are on the crystal's structure and ground state.", "The Zn ions lie on a symmetry axis and, by a rough count from the net moment, may have their d level partly filled. Uniform strains that split it led to no clearly lower state, but no run started from a Jahn–Teller distortion that alternates from ion to ion. So r²SCAN could have missed a gap that needs such a distortion, or an order of the orbitals or charges.", "The ground state's Fermi level lies about 0.1 eV below a gap of about 6.7 eV, with 4 holes between them for every 28 atoms."]}, "run_times": {"this_property": ["r²SCAN single point with electric field gradients, 2 runs (28 atoms, spin-polarised): 43 s (112 k-points) and 65 s (256 k-points) on 16 vCPUs (Intel Xeon)."]}}